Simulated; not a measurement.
{"formula": "Nb2AlC", "space_group": "P6_3/mmc", "property": "the elastic constants, and the bulk, shear and Young's moduli", "method": {"name": "small strains, starting from the crystal as relaxed in BLYP", "program": "our DFT code", "run_in": "BLYP", "as_run": ["Our DFT code strained the relaxed crystal, in BLYP."], "in_general": "The cell is strained slightly along each independent direction, its atoms are relaxed, and the elastic constants are read from the stresses, in the ground state's own method and magnetic order. The moduli are Hill's means for a dense polycrystal at 0 K. They say how a perfect crystal gives at first, and nothing of when it yields or breaks. Our DFT code, VASP or ABINIT gives the forces and stresses, and our own scripts fit the constants to them. Outside our DFT code they also relax the atoms, and they correct VASP's stress for its cutoff."}, "notes": ["Our DFT code strained the relaxed crystal, in BLYP."], "values": {"bulk_modulus_in_GPa": 156, "shear_modulus_in_GPa": 102, "Young's_modulus_in_GPa": 251}, "structure": {"cell": {"a": 3.168, "c": 13.982}, "sites": [["Nb", "4f", "1/3", "2/3", 0.5893], ["Al", "2c", "1/3", "2/3", 0.25], ["C", "2a", 0, 0, 0]], "relaxed_in": "BLYP", "starting_structure": "a calculated one from the Materials Project"}, "notes_on_the_results": {"notes": ["Elastic constants in GPa (atoms relaxed under strains of about 2%, x along a and y in the plane of a and b): C₁₁ = 279, C₁₂ = 79.5, C₁₃ = 108, C₃₃ = 261, C₄₄ = 122.", "A polycrystal, by Hill's mean: bulk modulus 156 GPa, shear modulus 102 GPa, Young's modulus 251 GPa, Poisson's ratio 0.23."]}, "run_times": {"this_calculation": ["Our DFT code, BLYP relaxation in a fixed cell for the elastic constants, 4 runs (8 atoms, 2,205 k-points): from 5 s (3 steps) to 29 s (4 steps) on 16 vCPUs (AMD EPYC), summing to 70 s."]}}